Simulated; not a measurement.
{"formula": "Nb2V3Mo2", "space_group": "R-3m", "property": "plasma frequency and Fermi velocity", "method": {"name": "r²SCAN", "program": "The DFT code and BoltzTraP2 26.3.1", "known_error": "In our tests on 28 metals, its plasma frequencies missed the measured ones by 13% in the median and were mostly too high, most of all in the magnets Fe and FeSn, at 1.7 and 2.6 times the measured."}, "notes": ["BoltzTraP2 interpolated the bands from 15008 irreducible k-points. The sums over the Fermi surface are at 300 K, without spin–orbit coupling, averaged over magnetic domains. The plasma frequency is Drude's, unscreened. All electrons are taken to have one mean free path λ, which isn't calculated. Correlations that make electrons heavier are left out.", "These are the figures of the magnetic order that is given, and can change much with that order."], "caution": "The crystal's structure or ground state is in some doubt; see the notes after the results.", "structure": {"cell": {"a": 4.435, "c": 18.959}, "sites": [["Nb", "6c", 0, 0, 0.4267], ["V", "3a", 0, 0, 0], ["V", "6c", 0, 0, 0.146], ["Mo", "6c", 0, 0, 0.2838]], "relaxed_in": "r²SCAN", "starting_structure": "a calculated one from the Alexandria database"}, "values": {"plasma_frequency_eV": 3.97, "rms_fermi_velocity_1e5_m_per_s": 3.1, "resistivity_times_mean_free_path_1e-16_ohm_m2": 10.9, "lowest_plasma_frequency_eV": 3.93, "highest_plasma_frequency_eV": 4.05, "resistivity_times_mean_free_path_along_best_axis_1e-16_ohm_m2": 10.6, "resistivity_times_mean_free_path_along_worst_axis_1e-16_ohm_m2": 11.0}, "ground_state": {"method": "r²SCAN", "program": "dft", "energy_above_hull_meV_per_atom": 67, "magnetic_order": "antiferromagnetic", "kind_of_order_is_decided_in_this_method": false}, "notes_on_the_results": {"notes": ["The plasma frequency is 3.93 eV in the ab plane and 4.05 along c, with a root mean square of 3.97. On their own k-mesh, these sums have 0.97 states per eV and atom at the Fermi level.", "The resistivity times λ is 11.0 × 10⁻¹⁶ Ω m² in the ab plane and 10.6 along c, with a harmonic mean of 10.9.", "The remaining notes are on the crystal's structure and ground state.", "The magnetic order is undecided, since the lowest states are too close to rank with confidence. DFT often gives a metal weak moments that the real one lacks, so this one's may not be real.", "In its magnetic order, a distortion strains the crystal by up to 1.3%, which is averaged out in the structure that is given."]}, "run_times": {"this_property": ["r²SCAN single point with band energies, 55 runs (14 atoms, 432 k-points, spin-polarised): from 36 s (bands at 110 k-points) to 87 s (bands at 482 k-points) on 16 vCPUs (AMD EPYC), summing to 56 min.", "BoltzTraP2, band interpolation and Boltzmann transport, 4 runs (14 atoms): from 5 s (22 bands, 110 irreducible k-points) to 27 s (24 bands, 1,940 irreducible k-points) on 4 vCPUs (AMD EPYC), summing to 53 s.", "BoltzTraP2, band interpolation and Boltzmann transport, 2 runs (14 atoms, 24 bands): 66 s (5,302 irreducible k-points) and 13 min (15,008 irreducible k-points) on 32 vCPUs.", "Together these used 23 vCPU-hours."]}}